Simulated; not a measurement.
{"material": "amorphous Hf₀.₇Sn₀.₃O₁.₇₁N₀.₁₉ on 4H-SiC", "family": "amorphous insulators on GaN and silicon carbide", "design": {"channel": "4H-SiC", "host": "Hf", "guest": "Sn", "share": 0.3, "nitrogen": 0.1}, "what": "one periodic stack of amorphous Hf₀.₇Sn₀.₃O₁.₇₁N₀.₁₉ and 4H-SiC(0001), with two interfaces", "formula": "Hf23Sn10C120H24N8O66Si120", "method": "Quenched from the melt with the learned potential PET-MAD, and partly relaxed in r²SCAN with the channel's inner planes held. The barriers use this stack's line-up, HSE06 edges for the channel, and dielectric-dependent PBE0 edges for the vibrating glass. The channel is two mirrored halves, whose backs are capped with hydrogen and face each other across a gap.", "check_against_measurements": {"summary": "Barriers for holes were compared with 18 photoemission values from three groups, mostly of simple oxides on GaN. A change of insulator within one group's values was 0.63 eV off, against 1.03 eV for predicting no change, but among the metal oxides alone it was hardly better than predicting no change. Barriers for electrons failed the same check (1.6 eV off, no better than no change), and oxynitrides, the interface's own dipole and the other properties are unchecked.", "properties": {"barrier for holes": {"bar": "missed, with an error in a change of 0.63 eV, where 0.5 was allowed and predicting no change gives 1.03", "least_change_taken_as_resolved": "0.65 eV"}}, "failed": {"barrier for electrons": "an error in a change of 1.63 eV, against a bar of 0.50 and 1.60 for predicting no change"}}, "known_limit": "Against 12 measured cases on GaN and SiC, ten of this method's conduction edges were within about 0.8 eV, as often high as low. MgO's was about 3 eV too low, and that of an oxide of Al and Ti 1.5 eV too high. So a change in the barrier for electrons between insulators was no better than predicting none.", "caveats": ["By our own rule, a cell is partly crystallised if its cations' strongest Bragg peak is over half a perfect crystal's. Glassy ones have 0.15 to 0.4 of it, and some lie between.", "The hybrid's gaps of these glasses can miss those of real films by about 2 eV either way. Silica's is 9.9 eV against a measured 8.9 (Afanas'ev and Stesmans, 2000), and MgO's barriers on GaN are 2.3 eV for holes and 0.1 for electrons, against a measured 1.2 and 2.8 (Supardan and colleagues, 2019)."], "against_photoemission": "This very pair wasn't compared. In the check's HfO₂ on 4H-SiC, the insulator's conduction edge over the channel's valence edge is 0.23 eV above one group's measured value, and the barrier for holes is 0.57 eV above one group's measured value. Nitrogen moves the valence edge, and this design may miss by another amount.", "quench_ps": 13.8, "partly_crystallised": false, "strongest_bragg_peak_of_the_cations": 0.408, "barriers_ev": {"electrons": -0.235, "holes": 1.489}, "r2scan_gap_at_one_k_point_ev": 0.031, "largest_force_left_ev_angstrom": 0.056, "structure_from_learned_potential": {"lattice_angstrom": [[9.228, 5.328, 0.0], [-9.228, 5.328, 0.0], [0.0, 0.0, 43.781]], "sites_fractional": [["Si", 0.997, 0.4968, 0.6259], ["Si", 0.1652, 0.8308, 0.6257], ["Si", 0.9988, 0.9977, 0.6229], ["Si", 0.1657, 0.3344, 0.6281], ["Si", 0.3382, 0.67, 0.6281], ["Si", 0.3318, 0.168, 0.6278], ["Si", 0.5025, 0.5042, 0.6279], ["Si", 0.6667, 0.8331, 0.6243], ["Si", 0.5018, 0.004, 0.6276], ["Si", 0.6673, 0.3352, 0.627], ["Si", 0.8344, 0.665, 0.6246], ["Si", 0.8349, 0.1624, 0.6255], ["C", 0.1676, 0.6645, 0.6127], ["C", 0.3334, 0.0014, 0.6124], ["C", 0.1668, 0.1687, 0.6119], ["C", 0.3332, 0.5004, 0.613], ["C", 0.5006, 0.8365, 0.6117], ["C", 0.4991, 0.3341, 0.6127], ["C", 0.6669, 0.6666, 0.6109], ["C", 0.8326, 0.9981, 0.6099], ["C", 0.6693, 0.1684, 0.6123], ["C", 0.8328, 0.498, 0.6106], ["C", 0.0004, 0.8317, 0.6101], ["C", 0.0005, 0.3314, 0.6116], ["Si", 0.1671, 0.6661, 0.5692], ["Si", 0.3336, 0.0007, 0.5692], ["Si", 0.1675, 0.1679, 0.5688], ["Si", 0.3331, 0.4999, 0.5695], ["Si", 0.4995, 0.8339, 0.5688], ["Si", 0.4996, 0.3334, 0.5694], ["Si", 0.6661, 0.6661, 0.5684], ["Si", 0.8329, 0.9997, 0.5677], ["Si", 0.667, 0.1671, 0.5691], ["Si", 0.8329, 0.4992, 0.5683], ["Si", 0.0001, 0.8328, 0.5679], ["Si", 0.0004, 0.333, 0.5687], ["C", 0.1667, 0.5, 0.5542], ["C", 0.3333, 0.8333, 0.5542], ["C", 0.1667, 1.0, 0.5542], ["C", 0.3333, 0.3333, 0.5542], ["C", 0.5, 0.6667, 0.5542], ["C", 0.5, 0.1667, 0.5542], ["C", 0.6667, 0.5, 0.5542], ["C", 0.8333, 0.8333, 0.5542], ["C", 0.6667, 1.0, 0.5542], ["C", 0.8333, 0.3333, 0.5542], ["C", 0.0, 0.6667, 0.5542], ["C", 0.0, 0.1667, 0.5542], ["Si", 0.1667, 0.5, 0.5109], ["Si", 0.3333, 0.8333, 0.5109], ["Si", 0.1667, 1.0, 0.5109], ["Si", 0.3333, 0.3333, 0.5109], ["Si", 0.5, 0.6667, 0.5109], ["Si", 0.5, 0.1667, 0.5109], ["Si", 0.6667, 0.5, 0.5109], ["Si", 0.8333, 0.8333, 0.5109], ["Si", 0.6667, 1.0, 0.5109], ["Si", 0.8333, 0.3333, 0.5109], ["Si", 0.0, 0.6667, 0.5109], ["Si", 0.0, 0.1667, 0.5109], ["C", 0.1667, 0.6667, 0.4965], ["C", 0.3333, 0.0, 0.4965], ["C", 0.1667, 0.1667, 0.4965], ["C", 0.3333, 0.5, 0.4965], ["C", 0.5, 0.8333, 0.4965], ["C", 0.5, 0.3333, 0.4965], ["C", 0.6667, 0.6667, 0.4965], ["C", 0.8333, 0.0, 0.4965], ["C", 0.6667, 0.1667, 0.4965], ["C", 0.8333, 0.5, 0.4965], ["C", 0.0, 0.8333, 0.4965], ["C", 0.0, 0.3333, 0.4965], ["Si", 0.1667, 0.6667, 0.4534], ["Si", 0.3333, 0.0, 0.4534], ["Si", 0.1667, 0.1667, 0.4534], ["Si", 0.3333, 0.5, 0.4534], ["Si", 0.5, 0.8333, 0.4534], ["Si", 0.5, 0.3333, 0.4534], ["Si", 0.6667, 0.6667, 0.4534], ["Si", 0.8333, 0.0, 0.4534], ["Si", 0.6667, 0.1667, 0.4534], ["Si", 0.8333, 0.5, 0.4534], ["Si", 0.0, 0.8333, 0.4534], ["Si", 0.0, 0.3333, 0.4534], ["C", 1.0, 0.5, 0.4392], ["C", 0.1667, 0.8333, 0.4392], ["C", 0.0, 0.0, 0.4392], ["C", 0.1667, 0.3333, 0.4392], ["C", 0.3333, 0.6667, 0.4392], ["C", 0.3333, 0.1667, 0.4392], ["C", 0.5, 0.5, 0.4392], ["C", 0.6667, 0.8333, 0.4392], ["C", 0.5, 1.0, 0.4392], ["C", 0.6667, 0.3333, 0.4392], ["C", 0.8333, 0.6667, 0.4392], ["C", 0.8333, 0.1667, 0.4392], ["Si", 1.0, 0.5, 0.3959], ["Si", 0.1667, 0.8333, 0.3959], ["Si", 0.0, 0.0, 0.3959], ["Si", 0.1667, 0.3333, 0.3959], ["Si", 0.3333, 0.6667, 0.3959], ["Si", 0.3333, 0.1667, 0.3959], ["Si", 0.5, 0.5, 0.3959], ["Si", 0.6667, 0.8333, 0.3959], ["Si", 0.5, 1.0, 0.3959], ["Si", 0.6667, 0.3333, 0.3959], ["Si", 0.8333, 0.6667, 0.3959], ["Si", 0.8333, 0.1667, 0.3959], ["C", 0.1667, 0.6667, 0.3815], ["C", 0.3333, 0.0, 0.3815], ["C", 0.1667, 0.1667, 0.3815], ["C", 0.3333, 0.5, 0.3815], ["C", 0.5, 0.8333, 0.3815], ["C", 0.5, 0.3333, 0.3815], ["C", 0.6667, 0.6667, 0.3815], ["C", 0.8333, 0.0, 0.3815], ["C", 0.6667, 0.1667, 0.3815], ["C", 0.8333, 0.5, 0.3815], ["C", 0.0, 0.8333, 0.3815], ["C", 0.0, 0.3333, 0.3815], ["H", 0.1667, 0.6667, 0.3571], ["H", 0.3333, 0.0, 0.3571], ["H", 0.1667, 0.1667, 0.3571], ["H", 0.3333, 0.5, 0.3571], ["H", 0.5, 0.8333, 0.3571], ["H", 0.5, 0.3333, 0.3571], ["H", 0.6667, 0.6667, 0.3571], ["H", 0.8333, 0.0, 0.3571], ["H", 0.6667, 0.1667, 0.3571], ["H", 0.8333, 0.5, 0.3571], ["H", 0.0, 0.8333, 0.3571], ["H", 0.0, 0.3333, 0.3571], ["Si", 0.0021, 0.505, 0.9994], ["Si", 0.1671, 0.8351, 0.9996], ["Si", 0.9977, 0.0018, 0.9986], ["Si", 0.1716, 0.3407, 0.999], ["Si", 0.3318, 0.6684, 0.0006], ["Si", 0.3349, 0.1692, 0.9961], ["Si", 0.4986, 0.5004, 0.9987], ["Si", 0.6639, 0.8347, 0.0007], ["Si", 0.4976, 0.9979, 0.9996], ["Si", 0.6655, 0.3338, 0.9992], ["Si", 0.8331, 0.6717, 0.9991], ["Si", 0.8342, 0.1688, 0.0], ["C", 0.1666, 0.6691, 0.015], ["C", 0.3331, 0.0021, 0.0138], ["C", 0.1671, 0.1693, 0.0123], ["C", 0.3357, 0.5037, 0.0146], ["C", 0.4982, 0.8339, 0.0149], ["C", 0.5002, 0.3349, 0.0138], ["C", 0.6661, 0.6677, 0.0142], ["C", 0.8323, 0.0015, 0.0147], ["C", 0.6656, 0.1674, 0.0137], ["C", 0.8328, 0.503, 0.0132], ["C", 0.9998, 0.8355, 0.0136], ["C", 0.0017, 0.3369, 0.0143], ["Si", 0.1667, 0.667, 0.0575], ["Si", 0.3333, 0.0008, 0.0568], ["Si", 0.167, 0.1671, 0.0562], ["Si", 0.3338, 0.5004, 0.0573], ["Si", 0.4995, 0.8334, 0.0576], ["Si", 0.4997, 0.3332, 0.0567], ["Si", 0.6666, 0.6664, 0.0572], ["Si", 0.8335, 0.0005, 0.0573], ["Si", 0.6662, 0.1668, 0.057], ["Si", 0.833, 0.5006, 0.0568], ["Si", 0.9999, 0.8337, 0.0569], ["Si", 0.0006, 0.334, 0.0571], ["C", 0.1667, 0.5, 0.0718], ["C", 0.3333, 0.8333, 0.0718], ["C", 0.1667, 1.0, 0.0718], ["C", 0.3333, 0.3333, 0.0718], ["C", 0.5, 0.6667, 0.0718], ["C", 0.5, 0.1667, 0.0718], ["C", 0.6667, 0.5, 0.0718], ["C", 0.8333, 0.8333, 0.0718], ["C", 0.6667, 1.0, 0.0718], ["C", 0.8333, 0.3333, 0.0718], ["C", 0.0, 0.6667, 0.0718], ["C", 0.0, 0.1667, 0.0718], ["Si", 0.1667, 0.5, 0.115], ["Si", 0.3333, 0.8333, 0.115], ["Si", 0.1667, 1.0, 0.115], ["Si", 0.3333, 0.3333, 0.115], ["Si", 0.5, 0.6667, 0.115], ["Si", 0.5, 0.1667, 0.115], ["Si", 0.6667, 0.5, 0.115], ["Si", 0.8333, 0.8333, 0.115], ["Si", 0.6667, 1.0, 0.115], ["Si", 0.8333, 0.3333, 0.115], ["Si", 0.0, 0.6667, 0.115], ["Si", 0.0, 0.1667, 0.115], ["C", 0.1667, 0.6667, 0.1294], ["C", 0.3333, 0.0, 0.1294], ["C", 0.1667, 0.1667, 0.1294], ["C", 0.3333, 0.5, 0.1294], ["C", 0.5, 0.8333, 0.1294], ["C", 0.5, 0.3333, 0.1294], ["C", 0.6667, 0.6667, 0.1294], ["C", 0.8333, 0.0, 0.1294], ["C", 0.6667, 0.1667, 0.1294], ["C", 0.8333, 0.5, 0.1294], ["C", 0.0, 0.8333, 0.1294], ["C", 0.0, 0.3333, 0.1294], ["Si", 0.1667, 0.6667, 0.1725], ["Si", 0.3333, 0.0, 0.1725], ["Si", 0.1667, 0.1667, 0.1725], ["Si", 0.3333, 0.5, 0.1725], ["Si", 0.5, 0.8333, 0.1725], ["Si", 0.5, 0.3333, 0.1725], ["Si", 0.6667, 0.6667, 0.1725], ["Si", 0.8333, 0.0, 0.1725], ["Si", 0.6667, 0.1667, 0.1725], ["Si", 0.8333, 0.5, 0.1725], ["Si", 0.0, 0.8333, 0.1725], ["Si", 0.0, 0.3333, 0.1725], ["C", 1.0, 0.5, 0.1868], ["C", 0.1667, 0.8333, 0.1868], ["C", 0.0, 0.0, 0.1868], ["C", 0.1667, 0.3333, 0.1868], ["C", 0.3333, 0.6667, 0.1868], ["C", 0.3333, 0.1667, 0.1868], ["C", 0.5, 0.5, 0.1868], ["C", 0.6667, 0.8333, 0.1868], ["C", 0.5, 1.0, 0.1868], ["C", 0.6667, 0.3333, 0.1868], ["C", 0.8333, 0.6667, 0.1868], ["C", 0.8333, 0.1667, 0.1868], ["Si", 1.0, 0.5, 0.23], ["Si", 0.1667, 0.8333, 0.23], ["Si", 0.0, 0.0, 0.23], ["Si", 0.1667, 0.3333, 0.23], ["Si", 0.3333, 0.6667, 0.23], ["Si", 0.3333, 0.1667, 0.23], ["Si", 0.5, 0.5, 0.23], ["Si", 0.6667, 0.8333, 0.23], ["Si", 0.5, 1.0, 0.23], ["Si", 0.6667, 0.3333, 0.23], ["Si", 0.8333, 0.6667, 0.23], ["Si", 0.8333, 0.1667, 0.23], ["C", 0.1667, 0.6667, 0.2444], ["C", 0.3333, 0.0, 0.2444], ["C", 0.1667, 0.1667, 0.2444], ["C", 0.3333, 0.5, 0.2444], ["C", 0.5, 0.8333, 0.2444], ["C", 0.5, 0.3333, 0.2444], ["C", 0.6667, 0.6667, 0.2444], ["C", 0.8333, 0.0, 0.2444], ["C", 0.6667, 0.1667, 0.2444], ["C", 0.8333, 0.5, 0.2444], ["C", 0.0, 0.8333, 0.2444], ["C", 0.0, 0.3333, 0.2444], ["H", 0.1667, 0.6667, 0.2689], ["H", 0.3333, 0.0, 0.2689], ["H", 0.1667, 0.1667, 0.2689], ["H", 0.3333, 0.5, 0.2689], ["H", 0.5, 0.8333, 0.2689], ["H", 0.5, 0.3333, 0.2689], ["H", 0.6667, 0.6667, 0.2689], ["H", 0.8333, 0.0, 0.2689], ["H", 0.6667, 0.1667, 0.2689], ["H", 0.8333, 0.5, 0.2689], ["H", 0.0, 0.8333, 0.2689], ["H", 0.0, 0.3333, 0.2689], ["O", 0.8444, 0.178, 0.9631], ["O", 0.4369, 0.5353, 0.7222], ["O", 0.8452, 0.0406, 0.7759], ["N", 0.1202, 0.2246, 0.7991], ["O", 0.919, 0.6283, 0.7846], ["O", 0.0549, 0.9491, 0.7749], ["O", 0.3274, 0.671, 0.9631], ["Sn", 0.5369, 0.371, 0.8003], ["Hf", 0.722, 0.3033, 0.8725], ["O", 0.6633, 0.3408, 0.6643], ["Sn", 0.5734, 0.9281, 0.8803], ["O", 0.1915, 0.6263, 0.7752], ["Hf", 0.0498, 0.1185, 0.7542], ["O", 0.9728, 0.9827, 0.962], ["O", 0.0362, 0.2967, 0.8509], ["N", 0.8984, 0.4659, 0.8449], ["O", 0.3348, 0.5177, 0.7942], ["N", 0.0025, 0.9542, 0.7191], ["O", 0.8326, 0.5484, 0.7285], ["O", 0.833, 0.6513, 0.661], ["O", 0.3697, 0.7221, 0.7287], ["Hf", 0.903, 0.7616, 0.7466], ["O", 0.089, 0.4599, 0.7247], ["Sn", 0.4843, 0.0648, 0.8146], ["N", 0.3353, 0.1726, 0.9577], ["O", 0.7571, 0.9747, 0.9029], ["O", 0.5826, 0.7649, 0.8527], ["Sn", 0.4539, 0.1108, 0.9356], ["Hf", 0.725, 0.1031, 0.7477], ["O", 0.6706, 0.1167, 0.7941], ["Hf", 0.6957, 0.5261, 0.6933], ["N", 0.0967, 0.8493, 0.8372], ["O", 0.5106, 0.0238, 0.6644], ["O", 0.6596, 0.8327, 0.9638], ["O", 0.1564, 0.1119, 0.8615], ["O", 0.1591, 0.335, 0.6664], ["O", 0.2991, 0.9491, 0.9087], ["Hf", 0.6627, 0.5022, 0.9377], ["O", 0.6729, 0.8389, 0.6615], ["Hf", 0.3051, 0.8552, 0.745], ["Hf", 0.9478, 0.0941, 0.8769], ["N", 0.3224, 0.165, 0.6677], ["O", 0.9525, 0.906, 0.8966], ["O", 0.2338, 0.5696, 0.8444], ["O", 0.5916, 0.2611, 0.8356], ["O", 0.3381, 0.8902, 0.7902], ["O", 0.4937, 0.985, 0.9624], ["O", 0.7524, 0.7405, 0.7754], ["Sn", 0.1516, 0.9749, 0.6877], ["O", 0.8911, 0.9999, 0.8309], ["O", 0.0456, 0.2186, 0.9101], ["Hf", 0.7168, 0.825, 0.8105], ["O", 0.7416, 0.6603, 0.8363], ["O", 0.9914, 0.987, 0.6601], ["O", 0.9126, 0.3256, 0.775], ["Hf", 0.8369, 0.9564, 0.6942], ["O", 0.7344, 0.7286, 0.71], ["Hf", 0.9825, 0.5257, 0.7559], ["Sn", 0.9251, 0.6529, 0.8289], ["O", 0.3649, 0.6857, 0.6647], ["O", 0.5807, 0.1224, 0.8996], ["O", 0.4342, 0.9071, 0.8454], ["O", 0.7552, 0.2535, 0.7134], ["Sn", 0.1286, 0.0393, 0.8164], ["O", 0.4514, 0.4254, 0.8366], ["O", 0.6496, 0.6699, 0.912], ["Hf", 0.129, 0.9126, 0.8821], ["O", 0.6588, 0.9254, 0.7177], ["O", 0.1653, 0.8225, 0.9627], ["O", 0.8221, 0.6756, 0.9603], ["N", 0.5115, 0.5199, 0.667], ["O", 0.0892, 0.7021, 0.8933], ["Hf", 0.9528, 0.3228, 0.6924], ["O", 0.6472, 0.4357, 0.8921], ["O", 0.5209, 0.3365, 0.7131], ["O", 0.8925, 0.368, 0.9026], ["Hf", 0.3483, 0.7193, 0.811], ["O", 0.1541, 0.8242, 0.6624], ["Sn", 0.3479, 0.3488, 0.6928], ["Hf", 0.0011, 0.3348, 0.9386], ["O", 0.5402, 0.8092, 0.793], ["O", 0.7567, 0.1277, 0.8552], ["Hf", 0.2753, 0.5097, 0.7494], ["O", 0.0931, 0.7475, 0.7367], ["Hf", 0.8103, 0.8645, 0.9337], ["Sn", 0.5797, 0.5761, 0.8693], ["O", 0.183, 0.3686, 0.9621], ["O", 0.311, 0.0062, 0.7154], ["Hf", 0.5233, 0.1563, 0.6992], ["O", 0.9225, 0.1477, 0.7209], ["O", 0.0081, 0.5093, 0.9624], ["O", 0.8482, 0.1469, 0.6627], ["O", 0.9807, 0.4726, 0.6625], ["Hf", 0.2338, 0.7467, 0.9294], ["Hf", 0.2445, 0.3837, 0.8318], ["Hf", 0.3927, 0.5707, 0.9289], ["O", 0.1796, 0.53, 0.9139], ["Hf", 0.5151, 0.718, 0.6968], ["O", 0.2203, 0.293, 0.7328], ["Hf", 0.8877, 0.1925, 0.8123], ["Sn", 0.0638, 0.5057, 0.8745], ["N", 0.4989, 0.5036, 0.9595], ["O", 0.3507, 0.1451, 0.8042], ["O", 0.4301, 0.775, 0.9096], ["O", 0.6657, 0.3385, 0.9611], ["O", 0.383, 0.4815, 0.8889], ["O", 0.5207, 0.0514, 0.7403]]}, "structure_after_r2scan": {"lattice_angstrom": [[9.228, 5.328, 0.0], [-9.228, 5.328, 0.0], [0.0, 0.0, 43.781]], "sites_fractional": [["Si", 0.9971, 0.4968, 0.6261], ["Si", 0.1655, 0.8304, 0.6259], ["Si", 0.9992, 0.9975, 0.623], ["Si", 0.1656, 0.334, 0.6281], ["Si", 0.3382, 0.6694, 0.6281], ["Si", 0.3322, 0.1677, 0.6278], ["Si", 0.5033, 0.5045, 0.6279], ["Si", 0.6673, 0.8329, 0.6243], ["Si", 0.5016, 0.0034, 0.6277], ["Si", 0.6676, 0.3346, 0.627], ["Si", 0.8349, 0.6652, 0.6248], ["Si", 0.8346, 0.1616, 0.6256], ["C", 0.1673, 0.6638, 0.6129], ["C", 0.333, 0.0002, 0.6126], ["C", 0.1666, 0.1681, 0.612], ["C", 0.3329, 0.4994, 0.613], ["C", 0.5003, 0.8357, 0.612], ["C", 0.4992, 0.3335, 0.6128], ["C", 0.6671, 0.6663, 0.611], ["C", 0.8326, 0.9975, 0.61], ["C", 0.6686, 0.1673, 0.6125], ["C", 0.8326, 0.4976, 0.6109], ["C", 0.0005, 0.8313, 0.6103], ["C", 0.9998, 0.3308, 0.6118], ["Si", 0.1673, 0.6663, 0.5692], ["Si", 0.3338, 0.0007, 0.5692], ["Si", 0.1677, 0.168, 0.5688], ["Si", 0.3334, 0.5, 0.5695], ["Si", 0.4999, 0.8342, 0.5689], ["Si", 0.4999, 0.3337, 0.5693], ["Si", 0.6666, 0.6663, 0.5684], ["Si", 0.8332, 0.9998, 0.5677], ["Si", 0.6673, 0.1673, 0.5691], ["Si", 0.8332, 0.4994, 0.5684], ["Si", 0.0003, 0.8329, 0.568], ["Si", 0.0006, 0.3331, 0.5688], ["C", 0.1667, 0.5, 0.5542], ["C", 0.3333, 0.8333, 0.5542], ["C", 0.1667, 1.0, 0.5542], ["C", 0.3333, 0.3333, 0.5542], ["C", 0.5, 0.6667, 0.5542], ["C", 0.5, 0.1667, 0.5542], ["C", 0.6667, 0.5, 0.5542], ["C", 0.8333, 0.8333, 0.5542], ["C", 0.6667, 1.0, 0.5542], ["C", 0.8333, 0.3333, 0.5542], ["C", 0.0, 0.6667, 0.5542], ["C", 0.0, 0.1667, 0.5542], ["Si", 0.1667, 0.5, 0.5109], ["Si", 0.3333, 0.8333, 0.5109], ["Si", 0.1667, 1.0, 0.5109], ["Si", 0.3333, 0.3333, 0.5109], ["Si", 0.5, 0.6667, 0.5109], ["Si", 0.5, 0.1667, 0.5109], ["Si", 0.6667, 0.5, 0.5109], ["Si", 0.8333, 0.8333, 0.5109], ["Si", 0.6667, 1.0, 0.5109], ["Si", 0.8333, 0.3333, 0.5109], ["Si", 0.0, 0.6667, 0.5109], ["Si", 0.0, 0.1667, 0.5109], ["C", 0.1667, 0.6667, 0.4965], ["C", 0.3333, 0.0, 0.4965], ["C", 0.1667, 0.1667, 0.4965], ["C", 0.3333, 0.5, 0.4965], ["C", 0.5, 0.8333, 0.4965], ["C", 0.5, 0.3333, 0.4965], ["C", 0.6667, 0.6667, 0.4965], ["C", 0.8333, 0.0, 0.4965], ["C", 0.6667, 0.1667, 0.4965], ["C", 0.8333, 0.5, 0.4965], ["C", 0.0, 0.8333, 0.4965], ["C", 0.0, 0.3333, 0.4965], ["Si", 0.1667, 0.6667, 0.4534], ["Si", 0.3333, 0.0, 0.4534], ["Si", 0.1667, 0.1667, 0.4534], ["Si", 0.3333, 0.5, 0.4534], ["Si", 0.5, 0.8333, 0.4534], ["Si", 0.5, 0.3333, 0.4534], ["Si", 0.6667, 0.6667, 0.4534], ["Si", 0.8333, 0.0, 0.4534], ["Si", 0.6667, 0.1667, 0.4534], ["Si", 0.8333, 0.5, 0.4534], ["Si", 0.0, 0.8333, 0.4534], ["Si", 0.0, 0.3333, 0.4534], ["C", 1.0, 0.5, 0.4392], ["C", 0.1667, 0.8333, 0.4392], ["C", 0.0, 0.0, 0.4392], ["C", 0.1667, 0.3333, 0.4392], ["C", 0.3333, 0.6667, 0.4392], ["C", 0.3333, 0.1667, 0.4392], ["C", 0.5, 0.5, 0.4392], ["C", 0.6667, 0.8333, 0.4392], ["C", 0.5, 1.0, 0.4392], ["C", 0.6667, 0.3333, 0.4392], ["C", 0.8333, 0.6667, 0.4392], ["C", 0.8333, 0.1667, 0.4392], ["Si", 1.0, 0.5, 0.3959], ["Si", 0.1667, 0.8333, 0.3959], ["Si", 0.0, 0.0, 0.3959], ["Si", 0.1667, 0.3333, 0.3959], ["Si", 0.3333, 0.6667, 0.3959], ["Si", 0.3333, 0.1667, 0.3959], ["Si", 0.5, 0.5, 0.3959], ["Si", 0.6667, 0.8333, 0.3959], ["Si", 0.5, 1.0, 0.3959], ["Si", 0.6667, 0.3333, 0.3959], ["Si", 0.8333, 0.6667, 0.3959], ["Si", 0.8333, 0.1667, 0.3959], ["C", 0.1667, 0.6667, 0.3815], ["C", 0.3333, 0.0, 0.3815], ["C", 0.1667, 0.1667, 0.3815], ["C", 0.3333, 0.5, 0.3815], ["C", 0.5, 0.8333, 0.3815], ["C", 0.5, 0.3333, 0.3815], ["C", 0.6667, 0.6667, 0.3815], ["C", 0.8333, 0.0, 0.3815], ["C", 0.6667, 0.1667, 0.3815], ["C", 0.8333, 0.5, 0.3815], ["C", 0.0, 0.8333, 0.3815], ["C", 0.0, 0.3333, 0.3815], ["H", 0.1667, 0.6667, 0.3571], ["H", 0.3333, 0.0, 0.3571], ["H", 0.1667, 0.1667, 0.3571], ["H", 0.3333, 0.5, 0.3571], ["H", 0.5, 0.8333, 0.3571], ["H", 0.5, 0.3333, 0.3571], ["H", 0.6667, 0.6667, 0.3571], ["H", 0.8333, 0.0, 0.3571], ["H", 0.6667, 0.1667, 0.3571], ["H", 0.8333, 0.5, 0.3571], ["H", 0.0, 0.8333, 0.3571], ["H", 0.0, 0.3333, 0.3571], ["Si", 0.0018, 0.5024, 0.9995], ["Si", 0.1662, 0.8324, 0.9999], ["Si", 0.9969, 0.9995, 0.9992], ["Si", 0.1697, 0.3385, 0.9998], ["Si", 0.3319, 0.6669, 0.0008], ["Si", 0.3343, 0.1693, 0.9978], ["Si", 0.4978, 0.4985, 0.9991], ["Si", 0.6638, 0.8331, 0.0005], ["Si", 0.4988, 0.9974, 1.0], ["Si", 0.6663, 0.3321, 0.9995], ["Si", 0.8336, 0.6698, 0.9995], ["Si", 0.8348, 0.1677, 0.0], ["C", 0.1664, 0.6668, 0.015], ["C", 0.3327, 0.9994, 0.014], ["C", 0.1664, 0.1672, 0.0128], ["C", 0.3354, 0.502, 0.0147], ["C", 0.4982, 0.8325, 0.0149], ["C", 0.501, 0.3333, 0.0142], ["C", 0.6661, 0.6662, 0.0142], ["C", 0.8315, 0.9998, 0.0146], ["C", 0.6658, 0.166, 0.0137], ["C", 0.8325, 0.5011, 0.0131], ["C", 0.9999, 0.8338, 0.0138], ["C", 0.0007, 0.3349, 0.0147], ["Si", 0.1666, 0.6666, 0.0576], ["Si", 0.3332, 0.0008, 0.0572], ["Si", 0.1667, 0.1667, 0.0566], ["Si", 0.334, 0.5005, 0.0575], ["Si", 0.4999, 0.8335, 0.0576], ["Si", 0.4999, 0.3332, 0.0572], ["Si", 0.6665, 0.6662, 0.0573], ["Si", 0.8332, 0.0002, 0.0573], ["Si", 0.6666, 0.1667, 0.0571], ["Si", 0.8331, 0.5002, 0.0569], ["Si", 0.9999, 0.8332, 0.0571], ["Si", 0.0004, 0.3338, 0.0573], ["C", 0.1667, 0.5, 0.0718], ["C", 0.3333, 0.8333, 0.0718], ["C", 0.1667, 1.0, 0.0718], ["C", 0.3333, 0.3333, 0.0718], ["C", 0.5, 0.6667, 0.0718], ["C", 0.5, 0.1667, 0.0718], ["C", 0.6667, 0.5, 0.0718], ["C", 0.8333, 0.8333, 0.0718], ["C", 0.6667, 1.0, 0.0718], ["C", 0.8333, 0.3333, 0.0718], ["C", 0.0, 0.6667, 0.0718], ["C", 0.0, 0.1667, 0.0718], ["Si", 0.1667, 0.5, 0.115], ["Si", 0.3333, 0.8333, 0.115], ["Si", 0.1667, 1.0, 0.115], ["Si", 0.3333, 0.3333, 0.115], ["Si", 0.5, 0.6667, 0.115], ["Si", 0.5, 0.1667, 0.115], ["Si", 0.6667, 0.5, 0.115], ["Si", 0.8333, 0.8333, 0.115], ["Si", 0.6667, 1.0, 0.115], ["Si", 0.8333, 0.3333, 0.115], ["Si", 0.0, 0.6667, 0.115], ["Si", 0.0, 0.1667, 0.115], ["C", 0.1667, 0.6667, 0.1294], ["C", 0.3333, 0.0, 0.1294], ["C", 0.1667, 0.1667, 0.1294], ["C", 0.3333, 0.5, 0.1294], ["C", 0.5, 0.8333, 0.1294], ["C", 0.5, 0.3333, 0.1294], ["C", 0.6667, 0.6667, 0.1294], ["C", 0.8333, 0.0, 0.1294], ["C", 0.6667, 0.1667, 0.1294], ["C", 0.8333, 0.5, 0.1294], ["C", 0.0, 0.8333, 0.1294], ["C", 0.0, 0.3333, 0.1294], ["Si", 0.1667, 0.6667, 0.1725], ["Si", 0.3333, 0.0, 0.1725], ["Si", 0.1667, 0.1667, 0.1725], ["Si", 0.3333, 0.5, 0.1725], ["Si", 0.5, 0.8333, 0.1725], ["Si", 0.5, 0.3333, 0.1725], ["Si", 0.6667, 0.6667, 0.1725], ["Si", 0.8333, 0.0, 0.1725], ["Si", 0.6667, 0.1667, 0.1725], ["Si", 0.8333, 0.5, 0.1725], ["Si", 0.0, 0.8333, 0.1725], ["Si", 0.0, 0.3333, 0.1725], ["C", 1.0, 0.5, 0.1868], ["C", 0.1667, 0.8333, 0.1868], ["C", 0.0, 0.0, 0.1868], ["C", 0.1667, 0.3333, 0.1868], ["C", 0.3333, 0.6667, 0.1868], ["C", 0.3333, 0.1667, 0.1868], ["C", 0.5, 0.5, 0.1868], ["C", 0.6667, 0.8333, 0.1868], ["C", 0.5, 1.0, 0.1868], ["C", 0.6667, 0.3333, 0.1868], ["C", 0.8333, 0.6667, 0.1868], ["C", 0.8333, 0.1667, 0.1868], ["Si", 1.0, 0.5, 0.23], ["Si", 0.1667, 0.8333, 0.23], ["Si", 0.0, 0.0, 0.23], ["Si", 0.1667, 0.3333, 0.23], ["Si", 0.3333, 0.6667, 0.23], ["Si", 0.3333, 0.1667, 0.23], ["Si", 0.5, 0.5, 0.23], ["Si", 0.6667, 0.8333, 0.23], ["Si", 0.5, 1.0, 0.23], ["Si", 0.6667, 0.3333, 0.23], ["Si", 0.8333, 0.6667, 0.23], ["Si", 0.8333, 0.1667, 0.23], ["C", 0.1667, 0.6667, 0.2444], ["C", 0.3333, 0.0, 0.2444], ["C", 0.1667, 0.1667, 0.2444], ["C", 0.3333, 0.5, 0.2444], ["C", 0.5, 0.8333, 0.2444], ["C", 0.5, 0.3333, 0.2444], ["C", 0.6667, 0.6667, 0.2444], ["C", 0.8333, 0.0, 0.2444], ["C", 0.6667, 0.1667, 0.2444], ["C", 0.8333, 0.5, 0.2444], ["C", 0.0, 0.8333, 0.2444], ["C", 0.0, 0.3333, 0.2444], ["H", 0.1667, 0.6667, 0.2689], ["H", 0.3333, 0.0, 0.2689], ["H", 0.1667, 0.1667, 0.2689], ["H", 0.3333, 0.5, 0.2689], ["H", 0.5, 0.8333, 0.2689], ["H", 0.5, 0.3333, 0.2689], ["H", 0.6667, 0.6667, 0.2689], ["H", 0.8333, 0.0, 0.2689], ["H", 0.6667, 0.1667, 0.2689], ["H", 0.8333, 0.5, 0.2689], ["H", 0.0, 0.8333, 0.2689], ["H", 0.0, 0.3333, 0.2689], ["O", 0.8454, 0.1774, 0.9631], ["O", 0.4374, 0.5346, 0.7219], ["O", 0.8498, 0.0417, 0.7756], ["N", 0.1254, 0.2212, 0.799], ["O", 0.921, 0.6256, 0.7845], ["O", 0.059, 0.9476, 0.7747], ["O", 0.3297, 0.668, 0.9632], ["Sn", 0.539, 0.3693, 0.7997], ["Hf", 0.7299, 0.3053, 0.872], ["O", 0.6634, 0.3393, 0.6646], ["Sn", 0.5826, 0.9311, 0.8795], ["O", 0.1952, 0.6308, 0.7747], ["Hf", 0.0523, 0.1174, 0.7536], ["O", 0.9739, 0.9827, 0.9625], ["O", 0.042, 0.2972, 0.8507], ["N", 0.9055, 0.4709, 0.8463], ["O", 0.3354, 0.5185, 0.7936], ["N", 0.0043, 0.9534, 0.719], ["O", 0.8331, 0.5465, 0.7284], ["O", 0.8334, 0.6531, 0.6613], ["O", 0.3717, 0.7228, 0.7286], ["Hf", 0.9033, 0.7595, 0.7461], ["O", 0.0903, 0.4592, 0.7246], ["Sn", 0.4924, 0.0662, 0.8141], ["N", 0.3402, 0.1737, 0.9585], ["O", 0.7637, 0.9757, 0.9031], ["O", 0.5924, 0.7661, 0.8541], ["Sn", 0.467, 0.1169, 0.9356], ["Hf", 0.7248, 0.0974, 0.7465], ["O", 0.6775, 0.1194, 0.7932], ["Hf", 0.6979, 0.5256, 0.6932], ["N", 0.1015, 0.8483, 0.8375], ["O", 0.5088, 0.0215, 0.6647], ["O", 0.6572, 0.8254, 0.9635], ["O", 0.1593, 0.1074, 0.862], ["O", 0.1579, 0.3332, 0.6666], ["O", 0.3048, 0.956, 0.9103], ["Hf", 0.6694, 0.5025, 0.9374], ["O", 0.6735, 0.8371, 0.6616], ["Hf", 0.3062, 0.8555, 0.7446], ["Hf", 0.9558, 0.0938, 0.8766], ["N", 0.324, 0.1653, 0.6679], ["O", 0.9578, 0.9019, 0.8977], ["O", 0.2398, 0.572, 0.8445], ["O", 0.6009, 0.2647, 0.8347], ["O", 0.3434, 0.8936, 0.79], ["O", 0.4914, 0.9834, 0.9627], ["O", 0.7565, 0.7391, 0.7761], ["Sn", 0.1531, 0.9747, 0.6875], ["O", 0.8949, 0.9985, 0.8313], ["O", 0.0488, 0.2152, 0.9104], ["Hf", 0.7221, 0.8238, 0.8111], ["O", 0.7453, 0.6575, 0.8365], ["O", 0.9937, 0.9886, 0.6602], ["O", 0.9312, 0.336, 0.7774], ["Hf", 0.8384, 0.9561, 0.6936], ["O", 0.7366, 0.7273, 0.7104], ["Hf", 0.9845, 0.5258, 0.7553], ["Sn", 0.9309, 0.6534, 0.8285], ["O", 0.3628, 0.6817, 0.6648], ["O", 0.5904, 0.1269, 0.9003], ["O", 0.4396, 0.9108, 0.8458], ["O", 0.7581, 0.2534, 0.7141], ["Sn", 0.135, 0.0371, 0.8159], ["O", 0.4548, 0.4254, 0.8364], ["O", 0.6508, 0.667, 0.9129], ["Hf", 0.1361, 0.9156, 0.8823], ["O", 0.6599, 0.9219, 0.7178], ["O", 0.1679, 0.8222, 0.9631], ["O", 0.8235, 0.6724, 0.9608], ["N", 0.5122, 0.5185, 0.6672], ["O", 0.0993, 0.7057, 0.8937], ["Hf", 0.9575, 0.3223, 0.6917], ["O", 0.6516, 0.4346, 0.8923], ["O", 0.5212, 0.3354, 0.7134], ["O", 0.8997, 0.3691, 0.9026], ["Hf", 0.348, 0.7199, 0.8103], ["O", 0.1551, 0.823, 0.6628], ["Sn", 0.3498, 0.348, 0.6927], ["Hf", 0.0048, 0.3324, 0.9386], ["O", 0.5435, 0.808, 0.7949], ["O", 0.7596, 0.1272, 0.8555], ["Hf", 0.2769, 0.5119, 0.7486], ["O", 0.0937, 0.7464, 0.7366], ["Hf", 0.8146, 0.8657, 0.9338], ["Sn", 0.5841, 0.5743, 0.869], ["O", 0.1796, 0.3611, 0.9631], ["O", 0.3116, 0.0079, 0.7157], ["Hf", 0.5247, 0.1564, 0.699], ["O", 0.9239, 0.1461, 0.7207], ["O", 0.0071, 0.5045, 0.9626], ["O", 0.8472, 0.1451, 0.6629], ["O", 0.9802, 0.4727, 0.6629], ["Hf", 0.2424, 0.7512, 0.9298], ["Hf", 0.2478, 0.3838, 0.8304], ["Hf", 0.4066, 0.5811, 0.9283], ["O", 0.1887, 0.5333, 0.9144], ["Hf", 0.5149, 0.7166, 0.6961], ["O", 0.2213, 0.2932, 0.7324], ["Hf", 0.8932, 0.1928, 0.8116], ["Sn", 0.0725, 0.509, 0.8748], ["N", 0.4996, 0.4939, 0.9597], ["O", 0.3571, 0.1459, 0.8056], ["O", 0.4401, 0.7827, 0.9099], ["O", 0.6619, 0.3335, 0.961], ["O", 0.3907, 0.4818, 0.8898], ["O", 0.521, 0.0478, 0.74]]}, "definitions": "The barrier for holes is the channel's valence edge less the insulator's, and that for electrons is the insulator's conduction edge less the channel's. By our own rule, the glass's valence edge passes over one filled level for every 20 anions, which in oxides usually puts it 0.2 to 0.7 eV under the highest, and with nitrogen can put it further. Its conduction edge passes over up to as many empty levels that are spread over fewer than ten atoms.", "run_times": ["r²SCAN and HSE06 on the channel's crystal (8 atoms): 8 s on 16 vCPUs (Intel Xeon).", "melt, quench and vibrations of the glass with PET-MAD, 6 runs (105 atoms): 1,561 to 1,660 s each on 4 vCPUs (AMD EPYC).", "r²SCAN relaxation of the glass in the DFT code, 6 runs (105 atoms): 185 to 897 s each on 16 vCPUs (AMD EPYC).", "levels of the glass in the DFT code, once with HSE06 and twice with dielectric-dependent PBE0, 6 runs (105 atoms): 459 to 906 s each on 16 vCPUs (AMD EPYC, Intel Xeon).", "melt and quench of the insulator on the channel with PET-MAD, 10 runs (275 atoms): 801 to 3,476 s each on 16 vCPUs (AMD EPYC, Intel Xeon).", "r²SCAN relaxation of the stack in the DFT code, 10 runs (371 atoms): 327 to 1,186 s each on 16 vCPUs (AMD EPYC, Intel Xeon)."]}